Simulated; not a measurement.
{"formula": "Sr2PdO4", "space_group": "I4/mmm", "property": "plasma frequency and Fermi velocity", "method": {"name": "r²SCAN", "program": "The DFT code and BoltzTraP2 26.3.1", "known_error": "In our tests on 28 metals, its plasma frequencies missed the measured ones by 13% in the median and were mostly too high, most of all in the magnets Fe and FeSn, at 1.7 and 2.6 times the measured."}, "notes": ["BoltzTraP2 interpolated the bands from 525 irreducible k-points. The sums over the Fermi surface are at 300 K, without spin–orbit coupling. The plasma frequency is Drude's, unscreened. All electrons are taken to have one mean free path λ, which isn't calculated. Correlations that make electrons heavier are left out."], "structure": {"cell": {"a": 3.944, "c": 12.483}, "sites": [["Sr", "4e", 0, 0, 0.357], ["Pd", "2a", 0, 0, 0], ["O", "4c", 0, 0.5, 0], ["O", "4e", 0, 0, 0.162]], "relaxed_in": "r²SCAN", "starting_structure": "a calculated one from the Alexandria database"}, "values": {"plasma_frequency_eV": 2.19, "rms_fermi_velocity_1e5_m_per_s": 2.45, "resistivity_times_mean_free_path_1e-16_ohm_m2": 40.3, "lowest_plasma_frequency_eV": 0.27, "highest_plasma_frequency_eV": 2.68, "resistivity_times_mean_free_path_along_best_axis_1e-16_ohm_m2": 27.4, "resistivity_times_mean_free_path_along_worst_axis_1e-16_ohm_m2": 678}, "ground_state": {"method": "r²SCAN", "program": "dft", "energy_above_hull_meV_per_atom": 50, "magnetic_order": "none"}, "notes_on_the_results": {"notes": ["The plasma frequency is 2.68 eV in the ab plane and 0.27 along c, with a root mean square of 2.19. On their own k-mesh, these sums have 0.43 states per eV and atom at the Fermi level.", "The resistivity times λ is 27.4 × 10⁻¹⁶ Ω m² in the ab plane and 678 along c, with a harmonic mean of 40.3."]}, "run_times": {"this_property": ["r²SCAN single point with band energies, 2 runs (7 atoms, 512 k-points): 15 s (bands at 87 k-points) and 21 s (bands at 210 k-points) on 4 vCPUs (Intel Xeon).", "r²SCAN single point with band energies, 3 runs (7 atoms, 512 k-points): from 6 s (bands at 525 k-points) to 15 s (bands at 320 k-points) on 16 vCPUs, summing to 29 s.", "BoltzTraP2, band interpolation and Boltzmann transport, 3 runs (7 atoms, 5 bands): from 7 s (87 irreducible k-points) to 10 s (525 irreducible k-points) on 4 vCPUs (AMD EPYC), summing to 25 s.", "Together these used 12 vCPU-minutes."]}}